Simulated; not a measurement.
{"material": "amorphous Ta₀.₉Nb₀.₁O₂.₁₄N₀.₂₄ on monolayer WSe₂", "family": "amorphous insulators on monolayer channels", "design": {"channel": "WSe2", "host": "Ta", "guest": "Nb", "share": 0.1, "nitrogen": 0.1}, "what": "one cell of amorphous Ta₀.₉Nb₀.₁O₂.₁₄N₀.₂₄", "formula": "Nb3Ta26N7O62", "method": "Quenched from the melt with the learned potential PET-MAD, which also gave the vibrations, and relaxed with its cell in r²SCAN (our DFT code). The gap with vibrations is from one snapshot, so its difference from the gap at rest is noisy. A gap is at Γ. It passes over one filled level for every 20 anions, and up to as many empty ones that are spread over fewer than ten atoms. The optical permittivity is from r²SCAN in VASP.", "check_against_measurements": {"summary": "This method failed its check, against 20 barriers for holes by photoemission on MoS₂ and WS₂ of one or more layers. A change of insulator was 1.31 eV off (root mean square), where 0.5 was allowed and predicting no change gives 1.28. The values were 1.0 eV off, and the worst, one each of TiO₂ and ZnO, 2.5 eV. Three changes of channel on silica were 0.95 eV off, against 0.57. Six conduction edges by internal photoemission were from 0.4 eV too low to 1.4 eV too high. These figures are from before hydrogen was tethered to the anions in the melt. The channel's gap, which the barrier for electrons subtracts, is unchecked, as are the density, the permittivity and the bonds.", "properties": {}}, "caveats": ["By our own rule, a cell is partly crystallised if its cations' strongest Bragg peak is over half a perfect crystal's. Glassy ones have 0.15 to 0.4 of it, and some lie between.", "The hybrid's gaps of these glasses can miss those of real films by about 2 eV either way. Silica's is 9.9 eV against a measured 8.9 (Afanas'ev and Stesmans, 2000)."], "quench_ps": 13.8, "partly_crystallised": false, "density_g_cm3": 6.49, "optical_permittivity_zz": 4.252, "gap_ev": {"r2scan": 3.508, "hse06": 4.42, "dielectric_dependent_pbe0": 5.052, "dielectric_dependent_pbe0_with_vibrations": 4.548}, "cations": {"Nb": {"anions_around": 5.0, "median_bond_angstrom": 1.956}, "Ta": {"anions_around": 5.462, "median_bond_angstrom": 1.961}}, "largest_force_left_ev_angstrom": 0.044, "structure_from_learned_potential": {"lattice_angstrom": [[11.597, 0.0, 0.0], [0.0, 11.597, 0.0], [0.0, 0.0, 11.597]], "sites_fractional": [["N", 0.1418, 0.7208, 0.176], ["Ta", 0.1259, 0.0743, 0.694], ["Ta", 0.221, 0.3533, 0.7986], ["Ta", 0.817, 0.4584, 0.2155], ["O", 0.7395, 0.9714, 0.3678], ["O", 0.6335, 0.7802, 0.3032], ["O", 0.6955, 0.0704, 0.5894], ["Ta", 0.3026, 0.6664, 0.1578], ["Ta", 0.7642, 0.8203, 0.4184], ["O", 0.5948, 0.7872, 0.0756], ["O", 0.9132, 0.0628, 0.9952], ["O", 0.4312, 0.91, 0.8913], ["Ta", 0.1885, 0.0766, 0.9716], ["Ta", 0.7909, 0.0975, 0.9006], ["O", 0.6948, 0.6672, 0.4722], ["O", 0.4795, 0.9776, 0.1055], ["O", 0.2132, 0.0393, 0.3051], ["O", 0.3337, 0.8303, 0.2261], ["Ta", 0.9884, 0.5389, 0.7431], ["O", 0.796, 0.3772, 0.0759], ["Ta", 0.5894, 0.0222, 0.454], ["Nb", 0.8462, 0.0327, 0.6087], ["O", 0.9742, 0.4693, 0.6016], ["O", 0.5249, 0.0958, 0.7961], ["N", 0.8255, 0.3489, 0.3319], ["O", 0.8584, 0.8833, 0.5447], ["O", 0.8087, 0.0058, 0.7731], ["O", 0.8527, 0.4924, 0.8209], ["N", 0.4715, 0.6682, 0.219], ["Ta", 0.3359, 0.6188, 0.5799], ["O", 0.0978, 0.8266, 0.3632], ["O", 0.4984, 0.4604, 0.3474], ["Ta", 0.0282, 0.683, 0.2966], ["O", 0.3399, 0.1273, 0.9603], ["O", 0.5324, 0.6614, 0.8728], ["O", 0.59, 0.5421, 0.6392], ["Ta", 0.6032, 0.7132, 0.6183], ["O", 0.4651, 0.6541, 0.4738], ["O", 0.2989, 0.3831, 0.9474], ["N", 0.5931, 0.4053, 0.856], ["O", 0.6907, 0.549, 0.2547], ["Ta", 0.1259, 0.4572, 0.5135], ["O", 0.1397, 0.1247, 0.5273], ["O", 0.1279, 0.9981, 0.8456], ["O", 0.9447, 0.5581, 0.2133], ["Ta", 0.4973, 0.0564, 0.9664], ["O", 0.6149, 0.865, 0.5236], ["O", 0.8183, 0.1298, 0.1993], ["Nb", 0.1405, 0.7669, 0.6741], ["O", 0.293, 0.1, 0.6922], ["O", 0.1068, 0.3419, 0.4048], ["O", 0.6635, 0.0361, 0.973], ["O", 0.2555, 0.7574, 0.5513], ["O", 0.367, 0.5149, 0.712], ["O", 0.0234, 0.1711, 0.2899], ["O", 0.2815, 0.5148, 0.2208], ["O", 0.8813, 0.7567, 0.3265], ["O", 0.012, 0.9488, 0.1921], ["Ta", 0.3494, 0.4093, 0.3297], ["O", 0.4464, 0.7324, 0.6842], ["O", 0.18, 0.3571, 0.639], ["N", 0.2349, 0.766, 0.7976], ["O", 0.4637, 0.0794, 0.5384], ["O", 0.072, 0.5863, 0.4135], ["Ta", 0.1725, 0.8935, 0.2347], ["Ta", 0.7981, 0.1909, 0.3517], ["Ta", 0.4431, 0.1616, 0.6791], ["O", 0.5388, 0.2923, 0.6231], ["N", 0.361, 0.6808, 0.0067], ["Ta", 0.4257, 0.3413, 0.0397], ["O", 0.993, 0.6989, 0.7335], ["O", 0.161, 0.5896, 0.637], ["Ta", 0.5532, 0.6353, 0.0291], ["O", 0.0957, 0.17, 0.0683], ["Ta", 0.1641, 0.178, 0.384], ["O", 0.7075, 0.7462, 0.7192], ["Ta", 0.9716, 0.0948, 0.1529], ["O", 0.7006, 0.5651, 0.0017], ["O", 0.0969, 0.9242, 0.639], ["Ta", 0.7411, 0.4224, 0.9203], ["N", 0.2902, 0.4966, 0.4673], ["O", 0.9718, 0.1232, 0.6869], ["O", 0.8817, 0.1345, 0.4786], ["O", 0.5005, 0.4772, 0.0739], ["O", 0.3785, 0.3004, 0.759], ["O", 0.7846, 0.2568, 0.8799], ["Ta", 0.5067, 0.8472, 0.2076], ["O", 0.6424, 0.1711, 0.3878], ["O", 0.367, 0.3105, 0.1824], ["O", 0.5277, 0.2161, 0.0145], ["Ta", 0.5123, 0.4243, 0.7164], ["Ta", 0.5692, 0.6186, 0.3464], ["Nb", 0.3909, 0.7615, 0.8551], ["O", 0.5051, 0.9599, 0.3301], ["O", 0.2025, 0.9549, 0.0723], ["O", 0.1514, 0.2143, 0.8306], ["O", 0.3092, 0.2576, 0.3876], ["O", 0.1028, 0.4689, 0.8336]]}, "structure_after_r2scan": {"lattice_angstrom": [[11.755, -0.31, -0.019], [-0.31, 11.331, 0.011], [-0.019, 0.011, 11.675]], "sites_fractional": [["N", 0.1414, 0.716, 0.1767], ["Ta", 0.1311, 0.0789, 0.6975], ["Ta", 0.2299, 0.3678, 0.7911], ["Ta", 0.8057, 0.4626, 0.2111], ["O", 0.7492, 0.9772, 0.367], ["O", 0.6327, 0.7804, 0.3048], ["O", 0.7053, 0.0792, 0.5884], ["Ta", 0.2997, 0.6617, 0.1613], ["Ta", 0.7658, 0.8216, 0.4179], ["O", 0.595, 0.7904, 0.0811], ["O", 0.9133, 0.0695, 0.9911], ["O", 0.4245, 0.9137, 0.8967], ["Ta", 0.1948, 0.0849, 0.969], ["Ta", 0.7892, 0.0989, 0.9006], ["O", 0.6881, 0.6676, 0.4753], ["O", 0.4762, 0.9785, 0.1078], ["O", 0.2184, 0.0366, 0.3032], ["O", 0.3335, 0.8291, 0.2287], ["Ta", 0.9853, 0.5278, 0.7385], ["O", 0.7815, 0.3759, 0.0746], ["Ta", 0.6012, 0.0305, 0.4538], ["Nb", 0.8529, 0.0406, 0.6086], ["O", 0.9748, 0.4532, 0.5989], ["O", 0.5228, 0.1011, 0.8022], ["N", 0.8411, 0.3513, 0.3205], ["O", 0.8581, 0.8873, 0.5452], ["O", 0.8054, 0.0125, 0.7712], ["O", 0.8487, 0.4933, 0.8208], ["N", 0.4672, 0.6657, 0.2201], ["Ta", 0.335, 0.6264, 0.5875], ["O", 0.0947, 0.8305, 0.3569], ["O", 0.4796, 0.4595, 0.3517], ["Ta", 0.0244, 0.6816, 0.2976], ["O", 0.3475, 0.1462, 0.9675], ["O", 0.5249, 0.6629, 0.8803], ["O", 0.5749, 0.5476, 0.6383], ["Ta", 0.6005, 0.7219, 0.6192], ["O", 0.4614, 0.6605, 0.4764], ["O", 0.3018, 0.3836, 0.9411], ["N", 0.5888, 0.4065, 0.8546], ["O", 0.6801, 0.5395, 0.2678], ["Ta", 0.1266, 0.4521, 0.5117], ["O", 0.1362, 0.1197, 0.5261], ["O", 0.1327, 0.9972, 0.8479], ["O", 0.9317, 0.5697, 0.2012], ["Ta", 0.5013, 0.0631, 0.9725], ["O", 0.6204, 0.8702, 0.5219], ["O", 0.827, 0.1253, 0.1935], ["Nb", 0.1413, 0.7664, 0.671], ["O", 0.2963, 0.0898, 0.6842], ["O", 0.1384, 0.347, 0.3841], ["O", 0.6603, 0.0334, 0.9733], ["O", 0.2564, 0.7623, 0.5507], ["O", 0.353, 0.5096, 0.7203], ["O", 0.0247, 0.1635, 0.2918], ["O", 0.2707, 0.5085, 0.2239], ["O", 0.8803, 0.753, 0.335], ["O", 0.018, 0.9424, 0.1766], ["Ta", 0.3295, 0.4024, 0.3381], ["O", 0.4472, 0.7368, 0.6878], ["O", 0.1752, 0.3483, 0.6331], ["N", 0.238, 0.7569, 0.7919], ["O", 0.4757, 0.0718, 0.5413], ["O", 0.0664, 0.5786, 0.4087], ["Ta", 0.1751, 0.8901, 0.2244], ["Ta", 0.8166, 0.1884, 0.3456], ["Ta", 0.4472, 0.1563, 0.6777], ["O", 0.5436, 0.2939, 0.6264], ["N", 0.3546, 0.6794, 0.0104], ["Ta", 0.4131, 0.3274, 0.0457], ["O", 0.9947, 0.691, 0.7236], ["O", 0.1592, 0.5857, 0.6296], ["Ta", 0.5499, 0.6337, 0.0349], ["O", 0.1034, 0.1728, 0.0663], ["Ta", 0.1689, 0.1686, 0.3836], ["O", 0.703, 0.7535, 0.7221], ["Ta", 0.9772, 0.0923, 0.147], ["O", 0.6938, 0.568, 0.0077], ["O", 0.0948, 0.9228, 0.6451], ["Ta", 0.7346, 0.4246, 0.9208], ["N", 0.2898, 0.4999, 0.4752], ["O", 0.9798, 0.1272, 0.6908], ["O", 0.8928, 0.1445, 0.4813], ["O", 0.489, 0.4712, 0.0743], ["O", 0.3758, 0.295, 0.7481], ["O", 0.7772, 0.2597, 0.878], ["Ta", 0.5072, 0.8488, 0.2103], ["O", 0.6613, 0.178, 0.3856], ["O", 0.3469, 0.3022, 0.1844], ["O", 0.5353, 0.2211, 0.0314], ["Ta", 0.5057, 0.4226, 0.7186], ["Ta", 0.5621, 0.6161, 0.3514], ["Nb", 0.388, 0.7594, 0.8609], ["O", 0.5161, 0.9648, 0.3291], ["O", 0.2125, 0.9604, 0.0692], ["O", 0.1662, 0.2146, 0.8256], ["O", 0.3191, 0.2441, 0.3997], ["O", 0.1004, 0.4635, 0.8267]]}, "run_times": ["r²SCAN and HSE06 on the channel in our DFT code, 2 runs (3 to 12 atoms): 24 to 45 s each on 16 vCPUs (AMD EPYC, Intel Xeon).", "melt, quench and vibrations of the glass with PET-MAD, 6 runs (98 atoms): 1,876 to 2,404 s each on 4 vCPUs (AMD EPYC).", "r²SCAN relaxation of the glass in our DFT code, 6 runs (98 atoms): 237 to 510 s each on 16 vCPUs (AMD EPYC, Intel Xeon).", "levels of the glass in our DFT code, once with HSE06 and twice with dielectric-dependent PBE0, 6 runs (98 atoms): 251 to 741 s each on 16 vCPUs (AMD EPYC, Intel Xeon).", "melt and quench of the film with PET-MAD, 16 runs (130 atoms): 997 to 2,521 s each on 4 vCPUs (AMD EPYC, Intel Xeon).", "relaxation of the sheet on the film with PET-MAD and D3, 16 runs (166 atoms): 310 to 931 s each on 4 vCPUs (AMD EPYC, Intel Xeon).", "r²SCAN+rVV10 relaxation of the stack in our DFT code, 16 runs (166 atoms): 125 to 437 s each on 16 vCPUs (AMD EPYC, Intel Xeon)."]}